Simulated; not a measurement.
{"series": "Core levels of the products of the adsorption of AcOH on monoclinic HfO₂(001)", "what_changes": "how the surface is ended", "about": "These values are gathered from the members' own records, and the series may have further members that aren't given here. A pair of members is compared in the methods that have both. The methods disagree on it if two put it in opposite orders, each by more than any stated margin, and it's otherwise too close to tell if one is within that margin. Signs are counted likewise. A percentage is null where the mean size is within the margin. Agreement between methods doesn't show that they're right.", "quantities": [{"quantity": "O 1s binding energy from the clean face's vacuum level, in eV", "methods_and_checks": ["Plane-wave PAW DFT in VASP 6.6.1, as the difference of total energies with and without a core hole, corrected on a surface for the hole's periodic images. Each functional takes the same structure, which r²SCAN+rVV10 in our DFT code relaxed, mostly from a learned potential's proposal. Each element's binding energies are tied to one measured line, so the functionals' agreement on their size shows little, and it's their changes between members that test them. The runs have a frozen core, and on our test molecules r²SCAN's 2p shifts of Al, Si, P and S were on average 6 to 7% larger than all-electron PySCF's, by up to 0.6 eV, and some metals' were off by as large a share or more. A small shift whose initial- and final-state parts nearly cancel can be off by a larger one. A member with unlike atoms of an element gives the sort that its note names. Unless the quantity names an element, that atom can be of another element from one member to the next, as the one that binds comes first. Outside metals each face has its own zero, its vacuum level, so a change of binding energy between faces includes that of their potentials, and spectra wouldn't show it as it stands. Members can differ in their site and coverage, and their own records have the known errors."], "members": [{"member": "bare monoclinic HfO₂(001)", "note": "1s of O in OH, bonded to H, and to 2 Hf of the surface; its sort is unchecked against measurements", "r²SCAN": 537.14, "HSE06": 537.12, "PBEsol": 537.19}, {"member": "aminated monoclinic HfO₂(001), with 3.8 bridging NH₂ and 3.8 bridging OH per nm²", "note": "1s of O in C2H3O2, bonded to C, and to 2 Hf of the surface; its sort is unchecked against measurements", "r²SCAN": 536.43, "HSE06": 536.42, "PBEsol": 536.48}, {"member": "hydroxylated monoclinic HfO₂(001), with 7.6 bridging OH per nm²", "note": "1s of O in C2H3O2, bonded to C, and to Hf of the surface; its sort is unchecked against measurements", "r²SCAN": 536.77, "HSE06": 536.75, "PBEsol": 536.83}]}, {"quantity": "C 1s binding energy from the clean face's vacuum level, in eV", "methods_and_checks": ["Plane-wave PAW DFT in VASP 6.6.1, as the difference of total energies with and without a core hole, corrected on a surface for the hole's periodic images. Each functional takes the same structure, which r²SCAN+rVV10 in our DFT code relaxed, mostly from a learned potential's proposal. Each element's binding energies are tied to one measured line, so the functionals' agreement on their size shows little, and it's their changes between members that test them. The runs have a frozen core, and on our test molecules r²SCAN's 2p shifts of Al, Si, P and S were on average 6 to 7% larger than all-electron PySCF's, by up to 0.6 eV, and some metals' were off by as large a share or more. A small shift whose initial- and final-state parts nearly cancel can be off by a larger one. A member with unlike atoms of an element gives the sort that its note names. Unless the quantity names an element, that atom can be of another element from one member to the next, as the one that binds comes first. Outside metals each face has its own zero, its vacuum level, so a change of binding energy between faces includes that of their potentials, and spectra wouldn't show it as it stands. Members can differ in their site and coverage, and their own records have the known errors."], "members": [{"member": "bare monoclinic HfO₂(001)", "note": "1s of C in C2H3O, bonded to O and C, and to O of the surface; its own record has a doubt; its sort is unchecked against measurements. Its energy was slow to settle, probably as electrons drifted into a level that the hole pulls down, so every functional's value may include some or all of that transfer.", "HSE06": 295.3, "PBEsol": 294.74}, {"member": "aminated monoclinic HfO₂(001), with 3.8 bridging NH₂ and 3.8 bridging OH per nm²", "note": "1s of C in C2H3O2, bonded to 2 O and C; its own record has a doubt; its sort is unchecked against measurements. Its energy was slow to settle, probably as electrons drifted into a level that the hole pulls down, so every functional's value may include some or all of that transfer.", "r²SCAN": 293.16, "HSE06": 293.42, "PBEsol": 292.99}, {"member": "hydroxylated monoclinic HfO₂(001), with 7.6 bridging OH per nm²", "note": "1s of C in C2H3O2, bonded to 2 O and C; its own record has a doubt; its sort is unchecked against measurements. Its energy was slow to settle, probably as electrons drifted into a level that the hole pulls down, so every functional's value may include some or all of that transfer.", "r²SCAN": 293.61, "HSE06": 293.88, "PBEsol": 293.47}]}, {"quantity": "shift from free AcOH's C bonded to 2 O and C, in eV", "methods_and_checks": ["Plane-wave PAW DFT in VASP 6.6.1, as the difference of total energies with and without a core hole, corrected on a surface for the hole's periodic images. Each functional takes the same structure, which r²SCAN+rVV10 in our DFT code relaxed, mostly from a learned potential's proposal. Each element's binding energies are tied to one measured line, so the functionals' agreement on their size shows little, and it's their changes between members that test them. The runs have a frozen core, and on our test molecules r²SCAN's 2p shifts of Al, Si, P and S were on average 6 to 7% larger than all-electron PySCF's, by up to 0.6 eV, and some metals' were off by as large a share or more. A small shift whose initial- and final-state parts nearly cancel can be off by a larger one. A member with unlike atoms of an element gives the sort that its note names. Unless the quantity names an element, that atom can be of another element from one member to the next, as the one that binds comes first. Outside metals each face has its own zero, its vacuum level, so a change of binding energy between faces includes that of their potentials, and spectra wouldn't show it as it stands. Members can differ in their site and coverage, and their own records have the known errors."], "members": [{"member": "bare monoclinic HfO₂(001)", "note": "1s of C in C2H3O, bonded to O and C, and to O of the surface; counted from free AcOH's C bonded to 2 O and C; its own record has a doubt; its sort is unchecked against measurements. Its energy was slow to settle, probably as electrons drifted into a level that the hole pulls down, so every functional's value may include some or all of that transfer.", "HSE06": -0.18, "PBEsol": -0.42}, {"member": "aminated monoclinic HfO₂(001), with 3.8 bridging NH₂ and 3.8 bridging OH per nm²", "note": "1s of C in C2H3O2, bonded to 2 O and C; counted from free AcOH's C bonded to 2 O and C; its own record has a doubt; its sort is unchecked against measurements. Its energy was slow to settle, probably as electrons drifted into a level that the hole pulls down, so every functional's value may include some or all of that transfer.", "r²SCAN": -2.1, "HSE06": -2.05, "PBEsol": -2.17}, {"member": "hydroxylated monoclinic HfO₂(001), with 7.6 bridging OH per nm²", "note": "1s of C in C2H3O2, bonded to 2 O and C; counted from free AcOH's C bonded to 2 O and C; its own record has a doubt; its sort is unchecked against measurements. Its energy was slow to settle, probably as electrons drifted into a level that the hole pulls down, so every functional's value may include some or all of that transfer.", "r²SCAN": -1.65, "HSE06": -1.6, "PBEsol": -1.69}]}, {"quantity": "shift from free AcOH's O bonded to C, in eV", "methods_and_checks": ["Plane-wave PAW DFT in VASP 6.6.1, as the difference of total energies with and without a core hole, corrected on a surface for the hole's periodic images. Each functional takes the same structure, which r²SCAN+rVV10 in our DFT code relaxed, mostly from a learned potential's proposal. Each element's binding energies are tied to one measured line, so the functionals' agreement on their size shows little, and it's their changes between members that test them. The runs have a frozen core, and on our test molecules r²SCAN's 2p shifts of Al, Si, P and S were on average 6 to 7% larger than all-electron PySCF's, by up to 0.6 eV, and some metals' were off by as large a share or more. A small shift whose initial- and final-state parts nearly cancel can be off by a larger one. A member with unlike atoms of an element gives the sort that its note names. Unless the quantity names an element, that atom can be of another element from one member to the next, as the one that binds comes first. Outside metals each face has its own zero, its vacuum level, so a change of binding energy between faces includes that of their potentials, and spectra wouldn't show it as it stands. Members can differ in their site and coverage, and their own records have the known errors."], "members": [{"member": "bare monoclinic HfO₂(001)", "note": "1s of O in C2H3O, bonded to C, and to Hf of the surface; counted from free AcOH's O bonded to C; its sort is unchecked against measurements", "r²SCAN": -0.05, "HSE06": -0.07, "PBEsol": -0.11}, {"member": "aminated monoclinic HfO₂(001), with 3.8 bridging NH₂ and 3.8 bridging OH per nm²", "note": "1s of O in C2H3O2, bonded to C, and to 2 Hf of the surface; counted from free AcOH's O bonded to C; its sort is unchecked against measurements", "HSE06": -1.78, "PBEsol": -1.78}, {"member": "hydroxylated monoclinic HfO₂(001), with 7.6 bridging OH per nm²", "note": "1s of O in C2H3O2, bonded to C, and to Hf of the surface; counted from free AcOH's O bonded to C; its sort is unchecked against measurements", "r²SCAN": -1.42, "HSE06": -1.45, "PBEsol": -1.43}]}, {"quantity": "shift from free AcOH's C bonded to 3 H and C, in eV", "methods_and_checks": ["Plane-wave PAW DFT in VASP 6.6.1, as the difference of total energies with and without a core hole, corrected on a surface for the hole's periodic images. Each functional takes the same structure, which r²SCAN+rVV10 in our DFT code relaxed, mostly from a learned potential's proposal. Each element's binding energies are tied to one measured line, so the functionals' agreement on their size shows little, and it's their changes between members that test them. The runs have a frozen core, and on our test molecules r²SCAN's 2p shifts of Al, Si, P and S were on average 6 to 7% larger than all-electron PySCF's, by up to 0.6 eV, and some metals' were off by as large a share or more. A small shift whose initial- and final-state parts nearly cancel can be off by a larger one. A member with unlike atoms of an element gives the sort that its note names. Unless the quantity names an element, that atom can be of another element from one member to the next, as the one that binds comes first. Outside metals each face has its own zero, its vacuum level, so a change of binding energy between faces includes that of their potentials, and spectra wouldn't show it as it stands. Members can differ in their site and coverage, and their own records have the known errors."], "members": [{"member": "bare monoclinic HfO₂(001)", "note": "1s of C in C2H3O, bonded to 3 H and C; counted from free AcOH's C bonded to 3 H and C; its sort is unchecked against measurements", "r²SCAN": -0.44, "HSE06": -0.43, "PBEsol": -0.49}, {"member": "aminated monoclinic HfO₂(001), with 3.8 bridging NH₂ and 3.8 bridging OH per nm²", "note": "1s of C in C2H3O2, bonded to 3 H and C; counted from free AcOH's C bonded to 3 H and C; its sort is unchecked against measurements", "r²SCAN": -1.89, "HSE06": -1.87, "PBEsol": -1.95}, {"member": "hydroxylated monoclinic HfO₂(001), with 7.6 bridging OH per nm²", "note": "1s of C in C2H3O2, bonded to 3 H and C; counted from free AcOH's C bonded to 3 H and C; its sort is unchecked against measurements", "r²SCAN": -1.4, "HSE06": -1.38, "PBEsol": -1.43}], "agreement": {"margin": 0.1, "all methods": {"on_each_member's_sign": {"agree": 3, "disagree": 0}, "on_each_pair's_order": {"agree": 3, "disagree": 0}}, "HSE06 against r²SCAN": {"on_each_member's_sign": {"agree": 3, "disagree": 0}, "on_each_pair's_order": {"agree": 3, "disagree": 0}, "mean_difference": 0.0167, "mean_absolute_difference_as_percent_of_the_mean_size": 1.3, "mean_absolute_difference_in_changes_between_members_as_percent_of_their_mean_size": 0.7}, "PBEsol against r²SCAN": {"on_each_member's_sign": {"agree": 3, "disagree": 0}, "on_each_pair's_order": {"agree": 3, "disagree": 0}, "mean_difference": -0.0467, "mean_absolute_difference_as_percent_of_the_mean_size": 3.8, "mean_absolute_difference_in_changes_between_members_as_percent_of_their_mean_size": 2.1}}}, {"quantity": "shift from the substrate's own line, of a surface atom that the species has changed, in eV", "methods_and_checks": ["Plane-wave PAW DFT in VASP 6.6.1, as the difference of total energies with and without a core hole, corrected on a surface for the hole's periodic images. Each functional takes the same structure, which r²SCAN+rVV10 in our DFT code relaxed, mostly from a learned potential's proposal. Each element's binding energies are tied to one measured line, so the functionals' agreement on their size shows little, and it's their changes between members that test them. The runs have a frozen core, and on our test molecules r²SCAN's 2p shifts of Al, Si, P and S were on average 6 to 7% larger than all-electron PySCF's, by up to 0.6 eV, and some metals' were off by as large a share or more. A small shift whose initial- and final-state parts nearly cancel can be off by a larger one. A member with unlike atoms of an element gives the sort that its note names. Unless the quantity names an element, that atom can be of another element from one member to the next, as the one that binds comes first. Outside metals each face has its own zero, its vacuum level, so a change of binding energy between faces includes that of their potentials, and spectra wouldn't show it as it stands. Members can differ in their site and coverage, and their own records have the known errors."], "members": [{"member": "bare monoclinic HfO₂(001)", "note": "4f7/2 of surface Hf bonded to 5 O, and to O of the species; its sort is unchecked against measurements", "r²SCAN": -0.11, "HSE06": -0.11, "PBEsol": -0.08}, {"member": "aminated monoclinic HfO₂(001), with 3.8 bridging NH₂ and 3.8 bridging OH per nm²", "note": "4f7/2 of surface Hf bonded to 5 O and N, and to O of the species; its sort is unchecked against measurements", "r²SCAN": 0.02, "HSE06": 0.02, "PBEsol": 0.01}, {"member": "hydroxylated monoclinic HfO₂(001), with 7.6 bridging OH per nm²", "note": "4f7/2 of surface Hf bonded to 6 O, and to O of the species; its sort is unchecked against measurements", "r²SCAN": 0.37, "HSE06": 0.4, "PBEsol": 0.35}], "agreement": {"margin": 0.1, "all methods": {"on_each_member's_sign": {"agree": 1, "disagree": 0, "too_close_to_tell": 2}, "on_each_pair's_order": {"agree": 2, "disagree": 0, "too_close_to_tell": 1}}, "HSE06 against r²SCAN": {"on_each_member's_sign": {"agree": 2, "disagree": 0, "too_close_to_tell": 1}, "on_each_pair's_order": {"agree": 3, "disagree": 0}, "mean_difference": 0.01, "mean_absolute_difference_as_percent_of_the_mean_size": 6.0, "mean_absolute_difference_in_changes_between_members_as_percent_of_their_mean_size": 6.3}, "PBEsol against r²SCAN": {"on_each_member's_sign": {"agree": 1, "disagree": 0, "too_close_to_tell": 2}, "on_each_pair's_order": {"agree": 2, "disagree": 0, "too_close_to_tell": 1}, "mean_difference": 0.0, "mean_absolute_difference_as_percent_of_the_mean_size": 12.0, "mean_absolute_difference_in_changes_between_members_as_percent_of_their_mean_size": 10.4}}}]}